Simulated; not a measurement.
{"pair": "Y–Mo", "atomic_numbers": [39, 42], "series": ["Short-range repulsion between Y and another atom", "Short-range repulsion between Mo and another atom"], "about": "The energy of two neutral atoms as they're pushed together, over that of the separate atoms in the same method. It sets how an ion scatters and slows in plasma etching, sputtering and implantation. Each value is that of the lowest electronic state found with the nuclei at rest. A real collision can be too fast to stay in that state, and can eject electrons, and in a solid the neighbours change the last few eV.", "method": "All-electron calculations in PySCF, spin-unrestricted, with scalar relativity (spin-free X2C), Gaussian nuclei, density fitting and no spin–orbit coupling. The basis is Dyall's uncontracted all-electron triple-zeta one, to which we added even-tempered diffuse functions, and d and f functions in its gaps. It has no counterpoise correction. Of the functionals, r²SCAN is the main one, and only ωB97M-V has a term for dispersion.", "search": "At each distance r²SCAN searched the spins and the numbers of filled σ, π, δ and φ orbitals, in the like double-zeta basis, with real orbitals and the symmetry C2v. It moved one electron at a time, tried the neighbouring distances' configurations and orbitals, and tried opposite spins on the two atoms. The other methods ranked up to twelve of its configurations within 2 eV of its lowest, in that basis. Its own lowest few and each of theirs were then run in the triple-zeta basis, where each method gives its lowest. They all start from r²SCAN's orbitals, so they can miss a state that it puts higher or lacks, as where Hartree–Fock would part the two spins further, or slide into another of the same symmetry. No solution's stability was tested, so one may be a saddle point, and too high. For each free atom, up to eight within 2 eV were run in every method. A d-block atom was also run from every high-spin filling of its s and d orbitals, and of their hybrids. Under about 100 eV, Hartree–Fock then made a like search of its own for the pair, and gives the lower of its two results. MP2 and CCSD(T) weren't run on that search's states.", "correlated_methods": "CCSD(T) is unrestricted MP2 in the triple-zeta basis, plus the difference between CCSD(T) and MP2 in the double-zeta one, without its highest empty orbitals. For the pair it's the lowest over the configurations that are lowest in r²SCAN, ωB97M-V or MP2. A run with an amplitude over 0.6 has broken down, and isn't counted, for the pair or for an atom. CCSD(T) also needs the same Hartree–Fock determinant in both bases. So under 100 eV it isn't given where a jump in the difference between their MP2 correlation energies suggests otherwise, as at about 0.2% of points. MP2 and CCSD(T) correlate the outer 25 of the 81 electrons, and are given only at distances where a gap still lies between those and the rest. In MP2 tests of four heavy pairs that freeze shallow shells, that raised the repulsion by up to 4% at 20 to 110 eV, and by up to 16% at a few eV.", "formulas": "ZBL, Kr–C and Molière aren't calculations of this pair. They're the general screened Coulomb formulas that simulators of sputtering and implantation use, with the last two on Firsov's screening length, as in SDTrimSP's manual (Mutzke et al., report IPP 2019-02).", "numerical_checks": "A sample of 89 pairs was searched again, about twice as widely. Atoms with open d shells are the hardest to search, and there is one such atom in 39 of those pairs, and two in 14. Of the sample's 1845 distances, the second search was over 0.05 eV lower at 5 (at worst by 0.08 eV, for Mg–La at 2.2 Å, or 4% of its energy of 2.11 eV), and the first at 4 (at worst by 0.12 eV, for Br–Zr at 2 Å, or 7.1% of its energy of -1.67 eV). At 24 test geometries of 12 pairs, a much finer grid, exact integrals on the same density, and dropping fewer nearly dependent functions each moved r²SCAN's repulsion by at most 0.004 eV, and at most 0.7%.", "lab_check": "This sort of pair hasn't been checked against measurements, which we have only for pairs of noble gases. Pairs of noble gases missed our check against 26 curves of 14 pairs, which were fitted to the scattering of fast beams between 1954 and 1974, and mostly come from one review (Leonas, Sov. Phys. Usp. 15, 266 (1973)). At the middles of those curves, from 0.4 to 78 eV, r²SCAN's closest approach is off by a mean 5.4% (the mark was 5%, the signed mean is +3.7% and the worst 13%), CCSD(T)'s by 5.4% and the ZBL formula's by 9.7%. In its changes between pairs, of a mean 0.61 Å, r²SCAN is off by 21% (the mark was a third), with the right sign in 219 of the 222 over 0.1 Å.", "doubts": ["Some of these results are doubtful; see the notes after them."], "free_atoms_in_r²SCAN": {"Y": {"spin": 1, "highest_filled_level_eV": -3.2}, "Mo": {"spin": 6, "highest_filled_level_eV": -4.82}}, "energies_eV": [{"distance_Å": 0.3, "r²SCAN": 9985.6, "LDA": 9959.7, "PBE0": 9979.4, "ωB97M-V": 9985.0, "Hartree–Fock": 10001.4, "MP2": 9996.0, "ZBL": 10162.6, "Kr–C": 9757.4, "Molière": 10313.5}, {"distance_Å": 0.35, "r²SCAN": 6721.8, "LDA": 6701.1, "PBE0": 6717.2, "ωB97M-V": 6721.9, "Hartree–Fock": 6734.2, "ZBL": 6817.6, "Kr–C": 6545.7, "Molière": 7232.0}, {"distance_Å": 0.4, "r²SCAN": 4776.5, "LDA": 4759.0, "PBE0": 4773.3, "ωB97M-V": 4776.9, "Hartree–Fock": 4791.2, "ZBL": 4733.2, "Kr–C": 4533.2, "Molière": 5230.9}, {"distance_Å": 0.45, "r²SCAN": 3391.7, "LDA": 3378.1, "PBE0": 3389.1, "ωB97M-V": 3391.6, "Hartree–Fock": 3401.3, "MP2": 3394.8, "ZBL": 3377.5, "Kr–C": 3221.1, "Molière": 3868.0}, {"distance_Å": 0.5, "r²SCAN": 2423.1, "LDA": 2411.9, "PBE0": 2421.1, "ωB97M-V": 2423.0, "Hartree–Fock": 2430.8, "MP2": 2424.4, "CCSD(T)": 2425.8, "ZBL": 2464.6, "Kr–C": 2338.1, "Molière": 2907.2}, {"distance_Å": 0.6, "r²SCAN": 1341.2, "LDA": 1332.8, "PBE0": 1340.2, "ωB97M-V": 1341.4, "Hartree–Fock": 1348.7, "MP2": 1342.1, "CCSD(T)": 1343.5, "ZBL": 1382.8, "Kr–C": 1296.7, "Molière": 1699.7}, {"distance_Å": 0.7, "r²SCAN": 805.1, "LDA": 798.3, "PBE0": 804.5, "ωB97M-V": 805.5, "Hartree–Fock": 813.0, "MP2": 806.0, "CCSD(T)": 807.7, "ZBL": 817.6, "Kr–C": 758.1, "Molière": 1025.7}, {"distance_Å": 0.8, "r²SCAN": 499.3, "LDA": 493.4, "PBE0": 498.8, "ωB97M-V": 499.6, "Hartree–Fock": 507.3, "MP2": 500.0, "CCSD(T)": 501.8, "ZBL": 502.6, "Kr–C": 460.7, "Molière": 632.6}, {"distance_Å": 0.9, "r²SCAN": 309.7, "LDA": 304.6, "PBE0": 309.2, "ωB97M-V": 310.0, "Hartree–Fock": 317.6, "MP2": 309.7, "CCSD(T)": 311.7, "ZBL": 318.6, "Kr–C": 288.2, "Molière": 396.6}, {"distance_Å": 1.0, "r²SCAN": 192.3, "LDA": 188.0, "PBE0": 192.0, "ωB97M-V": 192.6, "Hartree–Fock": 199.8, "MP2": 191.8, "CCSD(T)": 193.9, "ZBL": 207.1, "Kr–C": 184.2, "Molière": 251.7}, {"distance_Å": 1.1, "r²SCAN": 119.7, "LDA": 115.9, "PBE0": 119.4, "ωB97M-V": 119.9, "Hartree–Fock": 126.9, "MP2": 118.8, "CCSD(T)": 120.9, "ZBL": 137.6, "Kr–C": 119.7, "Molière": 161.4}, {"distance_Å": 1.2, "r²SCAN": 74.83, "LDA": 71.42, "PBE0": 74.55, "ωB97M-V": 74.93, "Hartree–Fock": 81.5, "MP2": 73.65, "CCSD(T)": 75.76, "ZBL": 93.18, "Kr–C": 78.71, "Molière": 104.4}, {"distance_Å": 1.3, "r²SCAN": 46.08, "LDA": 42.99, "PBE0": 45.82, "ωB97M-V": 46.17, "Hartree–Fock": 52.6, "MP2": 44.79, "CCSD(T)": 46.82, "ZBL": 64.24, "Kr–C": 52.29, "Molière": 67.95}, {"distance_Å": 1.4, "r²SCAN": 27.81, "LDA": 24.88, "PBE0": 27.57, "ωB97M-V": 27.89, "Hartree–Fock": 34.23, "MP2": 26.22, "CCSD(T)": 28.32, "ZBL": 45.0, "Kr–C": 35.01, "Molière": 44.51}, {"distance_Å": 1.5, "r²SCAN": 16.17, "LDA": 13.37, "PBE0": 15.97, "ωB97M-V": 16.26, "Hartree–Fock": 22.5, "MP2": 14.33, "CCSD(T)": 16.49, "ZBL": 31.99, "Kr–C": 23.59, "Molière": 29.3}, {"distance_Å": 1.6, "r²SCAN": 8.889, "LDA": 6.193, "PBE0": 8.741, "ωB97M-V": 8.982, "Hartree–Fock": 14.79, "MP2": 6.86, "CCSD(T)": 9.041, "ZBL": 23.05, "Kr–C": 15.98, "Molière": 19.38}, {"distance_Å": 1.8, "r²SCAN": 1.833, "LDA": -0.615, "PBE0": 1.687, "ωB97M-V": 2.007, "Hartree–Fock": 6.826, "MP2": 0.526, "CCSD(T)": 1.855, "ZBL": 12.4, "Kr–C": 7.424, "Molière": 8.57}, {"distance_Å": 2.0, "r²SCAN": -0.755, "LDA": -2.952, "PBE0": -0.753, "ωB97M-V": -0.435, "Hartree–Fock": 3.701, "MP2": -1.097, "CCSD(T)": -0.666, "ZBL": 6.938, "Kr–C": 3.496, "Molière": 3.838}, {"distance_Å": 2.2, "r²SCAN": -1.444, "LDA": -3.261, "PBE0": -1.326, "ωB97M-V": -0.963, "Hartree–Fock": 2.368, "MP2": -0.712, "CCSD(T)": -1.268, "ZBL": 4.004, "Kr–C": 1.664, "Molière": 1.736}], "closest_approach": {"about": "The turning point of a head-on collision with that energy in the centre-of-mass frame, by interpolating each method's energies.", "values": [{"energy_eV": 1, "distance_Å": {"r²SCAN": 1.844, "LDA": 1.729, "PBE0": 1.837, "ωB97M-V": 1.856, "MP2": 1.77, "CCSD(T)": 1.846, "ZBL": 2.742, "Kr–C": 2.339, "Molière": 2.34}, "formulas'_errors_in_%_of_r²SCAN's_distance": {"ZBL": 48.7, "Kr–C": 26.8, "Molière": 26.9}, "of_the_methods_but_Hartree–Fock": {"spread_in_%_of_r²SCAN's_distance": 6.9, "against_ZBL": "all stop the atoms closer together"}}, {"energy_eV": 3, "distance_Å": {"r²SCAN": 1.749, "LDA": 1.669, "PBE0": 1.743, "ωB97M-V": 1.755, "Hartree–Fock": 2.086, "MP2": 1.689, "CCSD(T)": 1.75, "ZBL": 2.309, "Kr–C": 2.041, "Molière": 2.062}, "formulas'_errors_in_%_of_r²SCAN's_distance": {"ZBL": 32.0, "Kr–C": 16.7, "Molière": 17.9}, "of_the_methods_but_Hartree–Fock": {"spread_in_%_of_r²SCAN's_distance": 4.9, "against_ZBL": "all stop the atoms closer together"}}, {"energy_eV": 10, "distance_Å": {"r²SCAN": 1.581, "LDA": 1.541, "PBE0": 1.579, "ωB97M-V": 1.583, "Hartree–Fock": 1.697, "MP2": 1.551, "CCSD(T)": 1.584, "ZBL": 1.873, "Kr–C": 1.722, "Molière": 1.762}, "formulas'_errors_in_%_of_r²SCAN's_distance": {"ZBL": 18.4, "Kr–C": 8.9, "Molière": 11.4}, "of_the_methods_but_Hartree–Fock": {"spread_in_%_of_r²SCAN's_distance": 2.7, "against_ZBL": "all stop the atoms closer together"}}, {"energy_eV": 30, "distance_Å": {"r²SCAN": 1.385, "LDA": 1.367, "PBE0": 1.384, "ωB97M-V": 1.386, "Hartree–Fock": 1.431, "MP2": 1.376, "CCSD(T)": 1.389, "ZBL": 1.519, "Kr–C": 1.439, "Molière": 1.494}, "formulas'_errors_in_%_of_r²SCAN's_distance": {"ZBL": 9.7, "Kr–C": 3.9, "Molière": 7.9}, "of_the_methods_but_Hartree–Fock": {"spread_in_%_of_r²SCAN's_distance": 1.6, "against_ZBL": "all stop the atoms closer together"}}, {"energy_eV": 100, "distance_Å": {"r²SCAN": 1.138, "LDA": 1.131, "PBE0": 1.138, "ωB97M-V": 1.139, "Hartree–Fock": 1.154, "MP2": 1.136, "CCSD(T)": 1.141, "ZBL": 1.182, "Kr–C": 1.143, "Molière": 1.21}, "formulas'_errors_in_%_of_r²SCAN's_distance": {"ZBL": 3.8, "Kr–C": 0.4, "Molière": 6.3}, "of_the_methods_but_Hartree–Fock": {"spread_in_%_of_r²SCAN's_distance": 0.9, "against_ZBL": "all stop the atoms closer together"}}, {"energy_eV": 300, "distance_Å": {"r²SCAN": 0.907, "LDA": 0.903, "PBE0": 0.906, "ωB97M-V": 0.907, "Hartree–Fock": 0.912, "MP2": 0.907, "CCSD(T)": 0.908, "ZBL": 0.914, "Kr–C": 0.891, "Molière": 0.961}, "formulas'_errors_in_%_of_r²SCAN's_distance": {"ZBL": 0.8, "Kr–C": -1.7, "Molière": 6.0}, "of_the_methods_but_Hartree–Fock": {"spread_in_%_of_r²SCAN's_distance": 0.5, "against_ZBL": "all stop the atoms closer together"}}, {"energy_eV": 1000, "distance_Å": {"r²SCAN": 0.656, "LDA": 0.655, "PBE0": 0.656, "ωB97M-V": 0.656, "Hartree–Fock": 0.658, "MP2": 0.656, "CCSD(T)": 0.657, "ZBL": 0.661, "Kr–C": 0.647, "Molière": 0.705}, "formulas'_errors_in_%_of_r²SCAN's_distance": {"ZBL": 0.7, "Kr–C": -1.4, "Molière": 7.4}, "of_the_methods_but_Hartree–Fock": {"spread_in_%_of_r²SCAN's_distance": 0.3, "against_ZBL": "all stop the atoms closer together"}}, {"energy_eV": 3000, "distance_Å": {"r²SCAN": 0.468, "LDA": 0.4674, "PBE0": 0.4679, "ωB97M-V": 0.468, "Hartree–Fock": 0.4684, "MP2": 0.4683, "ZBL": 0.4684, "Kr–C": 0.4608, "Molière": 0.4944}, "formulas'_errors_in_%_of_r²SCAN's_distance": {"ZBL": 0.1, "Kr–C": -1.5, "Molière": 5.6}, "of_the_methods_but_Hartree–Fock": {"spread_in_%_of_r²SCAN's_distance": 0.2, "against_ZBL": "all stop the atoms closer together"}}]}, "momentum_transfer_cross_section": {"about": "The classical scattering integral of 1 − cos θ over the impact area, at that energy in the centre-of-mass frame, by our own quadrature. A calculated curve counts only where it's positive, so the pair's attraction is left out. The nuclear stopping is the energy that the moving atom loses to one at rest, integrated over the impact area, and so is that area times half its loss in a head-on collision. It's for the elements' mean masses, and leaves out electronic stopping.", "values": [{"energy_eV": 100, "area_Å²": {"r²SCAN": 4.64, "LDA": 4.58, "PBE0": 4.63, "ωB97M-V": 4.64, "MP2": 4.62, "CCSD(T)": 4.66, "ZBL": 5.1, "Kr–C": 4.72, "Molière": 5.22}, "formulas'_errors_in_%_of_r²SCAN's_area": {"ZBL": 9.9, "Kr–C": 1.8, "Molière": 12.6}, "nuclear_stopping": {"Y on Mo": {"energy_in_the_laboratory_eV": 193, "eV_Å²": {"r²SCAN": 446.0, "ZBL": 490.0}}, "Mo on Y": {"energy_in_the_laboratory_eV": 208, "eV_Å²": {"r²SCAN": 482.0, "ZBL": 529.0}}}}, {"energy_eV": 300, "area_Å²": {"r²SCAN": 3.04, "LDA": 3.02, "PBE0": 3.04, "ωB97M-V": 3.04, "MP2": 3.04, "CCSD(T)": 3.05, "ZBL": 3.12, "Kr–C": 2.96, "Molière": 3.4}, "formulas'_errors_in_%_of_r²SCAN's_area": {"ZBL": 2.7, "Kr–C": -2.5, "Molière": 11.8}, "nuclear_stopping": {"Y on Mo": {"energy_in_the_laboratory_eV": 578, "eV_Å²": {"r²SCAN": 877.0, "ZBL": 900.0}}, "Mo on Y": {"energy_in_the_laboratory_eV": 624, "eV_Å²": {"r²SCAN": 946.0, "ZBL": 972.0}}}}, {"energy_eV": 1000, "area_Å²": {"r²SCAN": 1.69, "LDA": 1.68, "PBE0": 1.69, "ωB97M-V": 1.69, "MP2": 1.69, "CCSD(T)": 1.7, "ZBL": 1.69, "Kr–C": 1.62, "Molière": 1.92}, "formulas'_errors_in_%_of_r²SCAN's_area": {"ZBL": 0.0, "Kr–C": -4.1, "Molière": 13.5}, "nuclear_stopping": {"Y on Mo": {"energy_in_the_laboratory_eV": 1927, "eV_Å²": {"r²SCAN": 1630.0, "ZBL": 1630.0}}, "Mo on Y": {"energy_in_the_laboratory_eV": 2079, "eV_Å²": {"r²SCAN": 1760.0, "ZBL": 1760.0}}}}, {"energy_eV": 3000, "area_Å²": {"r²SCAN": 0.879, "LDA": 0.876, "PBE0": 0.878, "ωB97M-V": 0.879, "MP2": 0.879, "ZBL": 0.887, "Kr–C": 0.856, "Molière": 1.01}, "formulas'_errors_in_%_of_r²SCAN's_area": {"ZBL": 1.0, "Kr–C": -2.5, "Molière": 14.6}, "nuclear_stopping": {"Y on Mo": {"energy_in_the_laboratory_eV": 5780, "eV_Å²": {"r²SCAN": 2540.0, "ZBL": 2560.0}}, "Mo on Y": {"energy_in_the_laboratory_eV": 6238, "eV_Å²": {"r²SCAN": 2740.0, "ZBL": 2760.0}}}}]}, "electronic_states": {"about": "In r²SCAN. The screening is the energy as a share of the bare nuclei's repulsion. The spin is the excess of electrons with one spin over those with the other, or 2S. Where S² is well over S(S + 1), the determinant mixes several spin states, and its spin needn't be the true ground state's. Other methods' spins are given where their lowest configuration's differs. A dipole is positive if the second atom's end is. The next configuration's energy is over the lowest's, and is given only where one that was run lies within 1 eV. It has to differ in its numbers of σ, π, δ or φ electrons, or of doubly filled orbitals.", "values": [{"distance_Å": 0.3, "screening": 0.127, "electrons": "30 σ, 36 π, 12 δ, 3 φ", "spin": 1, "S²": 0.75, "highest_filled_level_eV": -2.03, "dipole_D": -1.46, "starts_tried": 15}, {"distance_Å": 0.35, "screening": 0.0997, "electrons": "31 σ, 36 π, 12 δ, 2 φ", "spin": 1, "S²": 1.76, "highest_filled_level_eV": -2.73, "dipole_D": 1.64, "spin_in_other_methods": {"LDA": 3, "PBE0": 3, "ωB97M-V": 3, "Hartree–Fock": 3}, "next_configuration_eV": 0.55, "starts_tried": 19}, {"distance_Å": 0.4, "screening": 0.081, "electrons": "32 σ, 36 π, 12 δ, 1 φ", "spin": 1, "S²": 0.75, "highest_filled_level_eV": -2.67, "dipole_D": 3.72, "starts_tried": 17}, {"distance_Å": 0.45, "screening": 0.0647, "electrons": "33 σ, 36 π, 12 δ", "spin": 1, "S²": 0.75, "highest_filled_level_eV": -2.58, "dipole_D": 0.57, "starts_tried": 9}, {"distance_Å": 0.5, "screening": 0.0514, "electrons": "33 σ, 36 π, 12 δ", "spin": 1, "S²": 0.75, "highest_filled_level_eV": -2.84, "dipole_D": 0.61, "starts_tried": 7}, {"distance_Å": 0.6, "screening": 0.0341, "electrons": "33 σ, 36 π, 12 δ", "spin": 1, "S²": 0.75, "highest_filled_level_eV": -3.52, "dipole_D": 0.32, "starts_tried": 6}, {"distance_Å": 0.7, "screening": 0.0239, "electrons": "33 σ, 36 π, 12 δ", "spin": 1, "S²": 0.75, "highest_filled_level_eV": -4.02, "dipole_D": 0.02, "starts_tried": 5}, {"distance_Å": 0.8, "screening": 0.0169, "electrons": "33 σ, 36 π, 12 δ", "spin": 1, "S²": 0.75, "highest_filled_level_eV": -4.4, "dipole_D": -0.33, "starts_tried": 6}, {"distance_Å": 0.9, "screening": 0.0118, "electrons": "33 σ, 36 π, 12 δ", "spin": 1, "S²": 0.76, "highest_filled_level_eV": -5.01, "dipole_D": -0.2, "starts_tried": 6}, {"distance_Å": 1.0, "screening": 0.00815, "electrons": "33 σ, 36 π, 12 δ", "spin": 1, "S²": 0.76, "highest_filled_level_eV": -5.62, "dipole_D": 0.08, "next_configuration_eV": 0.41, "starts_tried": 8}, {"distance_Å": 1.1, "screening": 0.00558, "electrons": "34 σ, 35 π, 12 δ", "spin": 1, "S²": 0.75, "highest_filled_level_eV": -4.93, "dipole_D": 0.18, "starts_tried": 8}, {"distance_Å": 1.2, "screening": 0.00381, "electrons": "34 σ, 35 π, 12 δ", "spin": 1, "S²": 0.75, "highest_filled_level_eV": -4.64, "dipole_D": 0.11, "next_configuration_eV": 0.02, "starts_tried": 13}, {"distance_Å": 1.3, "screening": 0.00254, "electrons": "34 σ, 36 π, 11 δ", "spin": 1, "S²": 0.75, "highest_filled_level_eV": -4.34, "dipole_D": 0.0, "next_configuration_eV": 0.7, "starts_tried": 13}, {"distance_Å": 1.4, "screening": 0.00165, "electrons": "34 σ, 36 π, 11 δ", "spin": 1, "S²": 0.75, "highest_filled_level_eV": -3.56, "dipole_D": -0.39, "starts_tried": 16}, {"distance_Å": 1.5, "screening": 0.00103, "electrons": "34 σ, 36 π, 11 δ", "spin": 1, "S²": 0.75, "highest_filled_level_eV": -3.01, "dipole_D": -0.85, "starts_tried": 14}, {"distance_Å": 1.6, "screening": 0.000603, "electrons": "34 σ, 36 π, 11 δ", "spin": 1, "S²": 0.75, "highest_filled_level_eV": -2.65, "dipole_D": -1.32, "spin_in_other_methods": {"Hartree–Fock": 3}, "next_configuration_eV": 0.76, "starts_tried": 14}, {"distance_Å": 1.8, "screening": 0.00014, "electrons": "35 σ, 36 π, 10 δ", "spin": 3, "S²": 3.78, "highest_filled_level_eV": -3.25, "dipole_D": -2.43, "next_configuration_eV": 0.19, "starts_tried": 18}, {"distance_Å": 2.0, "screening": -6.4e-05, "electrons": "35 σ, 36 π, 10 δ", "spin": 3, "S²": 3.87, "highest_filled_level_eV": -3.8, "dipole_D": -2.54, "spin_in_other_methods": {"MP2": 1}, "next_configuration_eV": 0.79, "starts_tried": 22}, {"distance_Å": 2.2, "screening": -0.000135, "electrons": "35 σ, 36 π, 10 δ", "spin": 3, "S²": 4.17, "highest_filled_level_eV": -3.9, "dipole_D": -1.91, "next_configuration_eV": 0.61, "starts_tried": 18}]}, "convergence_with_the_basis": [{"distance_Å": 0.45, "r²SCAN_eV": {"double_zeta": 3406.9, "triple_zeta": 3391.7, "quadruple_zeta": 3387.8}, "triple_over_quadruple_in_%": 0.1}, {"distance_Å": 0.9, "r²SCAN_eV": {"double_zeta": 310.3, "triple_zeta": 309.7, "quadruple_zeta": 308.3}, "triple_over_quadruple_in_%": 0.5}, {"distance_Å": 1.4, "r²SCAN_eV": {"double_zeta": 28.02, "triple_zeta": 27.81, "quadruple_zeta": 27.59}, "triple_over_quadruple_in_%": 0.8}, {"distance_Å": 1.8, "r²SCAN_eV": {"double_zeta": 1.868, "triple_zeta": 1.833, "quadruple_zeta": 1.801}, "triple_over_quadruple_in_%": 1.8}], "against_VASP": {"about": "How close VASP's PAW files can come. These are other runs than those above: r²SCAN without spin and with Fermi smearing of 0.3 eV, for the pair and its atoms, so that both codes treat spin and occupations alike. The values are free energies. VASP had its PBE-made files, a cubic box of 11 Å and the stated cutoff. Its error is against PySCF with all electrons, and includes those of its frozen cores, its overlapping spheres, its cutoff and its box, and that of PySCF's basis. The box's reached 3.5% in tests with Cs, at 3 eV. VASP's error is given as a percentage only where the all-electron repulsion is over 3 eV. A null is a run that didn't converge or finish, as VASP's may not where its spheres overlap far.", "values": [{"distance_Å": 1.0, "all_electrons_eV": 188.4, "VASP_eV": {"Y_sv and Mo at 400 eV": 109.3, "Y_sv and Mo_pv at 400 eV": 178.6, "Y_sv_GW and Mo_sv_GW at 900 eV": 190.5}, "error_in_%": {"Y_sv and Mo at 400 eV": -42.0, "Y_sv and Mo_pv at 400 eV": -5.2, "Y_sv_GW and Mo_sv_GW at 900 eV": 1.1}}, {"distance_Å": 1.1, "all_electrons_eV": 115.7, "VASP_eV": {"Y_sv and Mo at 400 eV": 67.04, "Y_sv and Mo_pv at 400 eV": 116.7, "Y_sv_GW and Mo_sv_GW at 900 eV": 118.1}, "error_in_%": {"Y_sv and Mo at 400 eV": -42.0, "Y_sv and Mo_pv at 400 eV": 0.9, "Y_sv_GW and Mo_sv_GW at 900 eV": 2.1}}, {"distance_Å": 1.2, "all_electrons_eV": 70.64, "VASP_eV": {"Y_sv and Mo at 400 eV": 41.12, "Y_sv and Mo_pv at 400 eV": 76.15, "Y_sv_GW and Mo_sv_GW at 900 eV": 71.82}, "error_in_%": {"Y_sv and Mo at 400 eV": -41.8, "Y_sv and Mo_pv at 400 eV": 7.8, "Y_sv_GW and Mo_sv_GW at 900 eV": 1.7}}, {"distance_Å": 1.3, "all_electrons_eV": 42.18, "VASP_eV": {"Y_sv and Mo at 400 eV": 26.3, "Y_sv and Mo_pv at 400 eV": 47.74, "Y_sv_GW and Mo_sv_GW at 900 eV": 42.54}, "error_in_%": {"Y_sv and Mo at 400 eV": -37.6, "Y_sv and Mo_pv at 400 eV": 13.2, "Y_sv_GW and Mo_sv_GW at 900 eV": 0.9}}, {"distance_Å": 1.4, "all_electrons_eV": 23.96, "VASP_eV": {"Y_sv and Mo at 400 eV": 16.98, "Y_sv and Mo_pv at 400 eV": 27.63, "Y_sv_GW and Mo_sv_GW at 900 eV": 23.97}, "error_in_%": {"Y_sv and Mo at 400 eV": -29.1, "Y_sv and Mo_pv at 400 eV": 15.3, "Y_sv_GW and Mo_sv_GW at 900 eV": 0.0}}, {"distance_Å": 1.5, "all_electrons_eV": 12.33, "VASP_eV": {"Y_sv and Mo at 400 eV": 9.645, "Y_sv and Mo_pv at 400 eV": 14.14, "Y_sv_GW and Mo_sv_GW at 900 eV": 12.23}, "error_in_%": {"Y_sv and Mo at 400 eV": -21.8, "Y_sv and Mo_pv at 400 eV": 14.7, "Y_sv_GW and Mo_sv_GW at 900 eV": -0.8}}, {"distance_Å": 1.6, "all_electrons_eV": 5.015, "VASP_eV": {"Y_sv and Mo at 400 eV": 4.028, "Y_sv and Mo_pv at 400 eV": 5.663, "Y_sv_GW and Mo_sv_GW at 900 eV": 4.899}, "error_in_%": {"Y_sv and Mo at 400 eV": -19.7, "Y_sv and Mo_pv at 400 eV": 12.9, "Y_sv_GW and Mo_sv_GW at 900 eV": -2.3}}, {"distance_Å": 1.8, "all_electrons_eV": -2.07, "VASP_eV": {"Y_sv and Mo at 400 eV": -2.115, "Y_sv and Mo_pv at 400 eV": -2.113, "Y_sv_GW and Mo_sv_GW at 900 eV": -2.145}}, {"distance_Å": 2.0, "all_electrons_eV": -4.207, "VASP_eV": {"Y_sv and Mo at 400 eV": -4.133, "Y_sv and Mo_pv at 400 eV": -4.213, "Y_sv_GW and Mo_sv_GW at 900 eV": -4.258}}, {"distance_Å": 2.2, "all_electrons_eV": -4.59, "VASP_eV": {"Y_sv and Mo at 400 eV": -4.553, "Y_sv and Mo_pv at 400 eV": -4.569, "Y_sv_GW and Mo_sv_GW at 900 eV": -4.625}}]}, "notes_on_the_results": {"doubts": ["CCSD(T) gave no result at 0.3, 0.45 Å, as it or its Hartree–Fock run didn't converge, or its frozen orbitals had no gap above them in the smaller basis.", "At 2 Å a coupled-cluster amplitude is over 0.25, so one determinant describes the pair poorly, and MP2 and CCSD(T) are less sure there.", "At 1.5, 1.6 Å MP2 is over 1.5 eV and over 10% from CCSD(T), so its second order isn't enough there."]}, "run_times": ["a free atom's levels in PySCF, in r²SCAN and then Hartree–Fock, to choose its frozen core, 2 runs (1 atoms): 4 to 10 s each on 16 vCPUs (AMD EPYC).", "all-electron runs of a free atom in PySCF: a search of its configurations in r²SCAN, and then LDA, PBE0, ωB97M-V, Hartree–Fock, MP2 and CCSD(T), 2 runs (1 atoms): 101 to 209 s each on 16 vCPUs (AMD EPYC).", "all-electron runs of the pair at each distance in PySCF: a search of its configurations in r²SCAN, and then LDA, PBE0, ωB97M-V, Hartree–Fock, MP2 and CCSD(T) (2 atoms): 6,633 s on 32 vCPUs (AMD EPYC).", "a search of the pair's configurations, in all-electron Hartree–Fock in PySCF (2 atoms): 4,423 s on 16 vCPUs (Intel Xeon).", "all-electron runs of a free atom in PySCF, from each high-spin filling of its s and d orbitals: r²SCAN, LDA, PBE0, ωB97M-V, Hartree–Fock, MP2 and CCSD(T), 2 runs (1 atoms): 120 to 227 s each on 16 vCPUs (AMD EPYC).", "all-electron r²SCAN single points without spin in PySCF, of the pair and its atoms (2 atoms): 210 s on 16 vCPUs (AMD EPYC)."]}